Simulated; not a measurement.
{"formula": "Sc2Ni6C", "space_group": "Fm-3m", "property": "relaxed structure and formation energy", "method": {"name": "r²SCAN", "program": "dft", "known_error": "On alloys and other crystals with few anions or none in our tests, it missed measured formation enthalpies by 0.05 eV per atom and volumes by 1.5% on average. Its competing phases and elements may have used any of our builds. Put on one zero, their energies agreed within 0.13 meV per atom in nine of ten, but about one magnetic run in fifty ended in another state."}, "notes": ["A learned potential took the relaxation's first steps, and DFT finished it. No distortion of lower symmetry was looked for, except any that an order of spins or orbitals brings, so the crystal may be unstable against one.", "The hull is built from a list of measured and predicted phases of these elements, in the same method. Most of those were relaxed by a learned potential and then loosely by DFT, which in a few left the potential's cell as it was.", "In our tests the cohesive energies of 22 transition metals missed by 0.4 eV per atom on average, and a compound carries its elements' errors in proportion.", "The states at the Fermi level are averaged over about 0.1 eV.", "The formation energy is relative to hcp Sc (ferromagnetic in r²SCAN, unlike the real metal; the moments lower that metal by about 40 meV per Sc atom), ferromagnetic fcc Ni and graphite.", "Our list of phases has no other structure of this formula, so none was compared."], "structure": {"cell": {"a": 7.491}, "sites": [["Sc", "8c", 0.25, 0.25, 0.25], ["Ni", "24e", 0.2555, 0, 0], ["C", "4a", 0, 0, 0]], "relaxed_in": "r²SCAN", "before_relaxation": {"source": "a calculated one from the Alexandria database", "space_group": "Fm-3m", "cell": {"a": 7.55}, "sites": [["Sc", "8c", 0.25, 0.25, 0.25], ["Ni", "24e", 0.2554, 0, 0], ["C", "4a", 0, 0, 0]]}}, "values": {"formation_energy_eV_per_atom": -0.353, "energy_above_hull_meV_per_atom": 7, "cohesive_energy_eV_per_atom": 5.2, "band_gap_eV": 0.0, "states_at_fermi_level_per_eV_per_atom": 0.72, "unenhanced_sommerfeld_coefficient_mJ_per_K2_per_mol_of_atoms": 1.7, "density_g_per_cm3": 7.17, "volume_Å3_per_atom": 11.68, "magnetic_order": "none", "dimensions_of_bonding": 3, "is_polar": false, "nearest_neighbours_Å": {"Ni–C": 1.91, "Sc–Ni": 2.65}, "neighbours": {"Sc": "12 Ni at 2.65 Å [cuboctahedron]", "Ni": "1 C at 1.91 Å, 8 Ni (4 at 2.59 and 4 at 2.71 Å) and 4 Sc at 2.65 Å", "C": "6 Ni at 1.91 Å [CNi₆ octahedron]"}, "shortest_distances_of_other_pairs_Å": {"Sc–Sc": 3.75}, "lowest_mixture_of_other_formulas": [{"formula": "ScNi3", "space_group": "R-3m", "share_of_atoms": 0.489, "formation_energy_eV_per_atom": -0.401, "structure_is_by_analogy": true}, {"formula": "Sc4Ni13C4", "space_group": "Cmmm", "share_of_atoms": 0.467, "formation_energy_eV_per_atom": -0.314, "structure_is_by_analogy": true}, {"formula": "ScNiC2", "space_group": "Amm2", "share_of_atoms": 0.044, "formation_energy_eV_per_atom": -0.39, "structure_is_by_analogy": true}], "energy_above_that_mixture_meV_per_atom": 7}, "notes_on_the_results": {"notes": ["The relaxed crystal is itself among the listed phases, one from Alexandria.", "No lower state came from starting with parallel spins. The first, coarse run had moments, which died in the relaxation."]}, "run_times": {"relaxation_and_ground_state": ["The learned potential PET-OMat, first guess at the structure, which DFT may not use (9 atoms): 11 s on 4 vCPUs (AMD EPYC).", "r²SCAN single point, 5 runs (9 atoms): from 5 s (7×7×7 k-mesh, light settings) to 8 s (1,024 k-points) on 4 vCPUs (AMD EPYC), summing to 34 s.", "r²SCAN relaxation, 2 runs (9 atoms, 7×7×7 k-mesh, spin-polarised, 6 steps): 18 to 22 s each on 4 vCPUs (AMD EPYC).", "r²SCAN single point with band energies (9 atoms, 432 k-points, bands at 83 k-points): 11 s on 4 vCPUs (AMD EPYC).", "Together these used 6.4 vCPU-minutes."]}}